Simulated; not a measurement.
{"formula": "La3Zn4Sn2", "space_group": "C2/m", "property": "electric field gradients and quadrupole couplings", "method": {"name": "r²SCAN", "program": "dft", "known_error": "In our tests on 74 crystals, 83 quadrupole couplings of various elements lay typically 10% from the measured ones, and within 25% four times in five, though small ones can be far off."}, "notes": ["The gradients are for atoms at rest. Vzz is the tensor's principal value of largest size. A coupling is the size of eQVzz/h, for the isotope's tabulated quadrupole moment Q (Stone, IAEA, INDC(NDS)-0833, 2021). A site's number counts its element's sites in the structure's order.", "Spin–orbit coupling is left out, which can move the gradients at and beside Sn. In our tests it moved some heavy elements' by next to nothing, and Bi's in Bi₂Se₃ by over half."], "caution": "Some of these results are doubtful; see the notes after them.", "values": {"sites": {"La1": {"Vzz_1e21_V_per_m2": -4.87, "asymmetry": 0.6, "Vzz_axis": "towards a neighbouring Zn", "isotope": "139La", "quadrupole_coupling_size_MHz": 24.3, "highest_NQR_line_MHz": 5.01}, "La2": {"Vzz_1e21_V_per_m2": -3.53, "asymmetry": 0.46, "Vzz_axis": "along b", "isotope": "139La", "quadrupole_coupling_size_MHz": 17.6, "highest_NQR_line_MHz": 3.69}, "Zn1": {"Vzz_1e21_V_per_m2": -3.34, "asymmetry": 0.97, "isotope": "67Zn", "quadrupole_coupling_size_MHz": 9.86, "highest_NQR_line_MHz": 2.62}, "Zn2": {"Vzz_1e21_V_per_m2": 4.44, "asymmetry": 0.68, "isotope": "67Zn", "quadrupole_coupling_size_MHz": 13.1, "highest_NQR_line_MHz": 3.66}, "Sn": {"Vzz_1e21_V_per_m2": -8.44, "asymmetry": 0.23}}}, "structure": {"cell": {"a": 11.693, "b": 4.558, "c": 8.917, "beta": 105.76}, "sites": [["La", "2a", 0, 0, 0], ["La", "4i", 0.3312, 0, 0.334], ["Zn", "4i", 0.0247, 0, 0.3701], ["Zn", "4i", 0.2534, 0, 0.935], ["Sn", "4i", 0.3867, 0, 0.7233]], "relaxed_in": "r²SCAN", "starting_structure": "a calculated one from the Alexandria database"}, "ground_state": {"method": "r²SCAN", "program": "dft", "energy_above_hull_meV_per_atom": 24, "magnetic_order": "none"}, "notes_on_the_results": {"notes": ["At Zn1, Zn2 and Sn, a coarser mesh of k-points may change the gradient by up to a quarter, or by 0.04 × 10²¹ V/m² where it is small.", "Where the asymmetry is near 1, Vzz's sign and axis say little."]}, "run_times": {"this_property": ["r²SCAN single point with electric field gradients, 2 runs (9 atoms): 17 s (800 k-points) and 33 s (1,728 k-points) on 16 vCPUs (AMD EPYC)."]}}